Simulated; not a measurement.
{"formula": "Au3GaAl2", "space_group": "P2_1/m", "property": "relaxed structure and formation energy", "method": {"name": "r²SCAN", "program": "our DFT code", "known_error": "On alloys and other crystals with few anions or none in our tests, it missed measured formation enthalpies by 0.05 eV per atom and volumes by 1.5% on average. Its competing phases and elements may have used any of our builds. Put on one zero, their energies agreed within 0.13 meV per atom in nine of ten, but about one magnetic run in fifty ended in another state."}, "notes": ["A learned potential took the relaxation's first steps, and DFT finished it. No distortion of lower symmetry was looked for, except any that an order of spins or orbitals brings, so the crystal may be unstable against one.", "The values with spin–orbit coupling rest on a further run, with no atom moved. All the others leave it out. In our tests on six compounds, our DFT code and VASP differed by 0.01 eV per atom on average in the coupling's effect on the formation energy.", "The hull is built from a list of measured and predicted phases of these elements, in the same method. Most of those were relaxed by a learned potential and then loosely by DFT, which in a few left the potential's cell as it was.", "In our tests the cohesive energies of 22 transition metals missed by 0.4 eV per atom on average, and a compound carries its elements' errors in proportion.", "The states at the Fermi level are averaged over about 0.1 eV.", "A label such as Au1 counts that element's sites, in the structure's order.", "The formation energy is relative to fcc Au, α-Ga and fcc Al.", "Our list of phases has no other structure of this formula, so none was compared."], "structure": {"cell": {"a": 6.333, "b": 3.385, "c": 9.809, "beta": 100.6}, "sites": [["Au", "2e", 0.0863, 0.25, 0.1567], ["Au", "2e", 0.2949, 0.25, 0.825], ["Au", "2e", 0.3184, 0.25, 0.515], ["Ga", "2e", 0.9607, 0.25, 0.6197], ["Al", "2e", 0.4775, 0.25, 0.2868], ["Al", "2e", 0.6903, 0.25, 0.9639]], "relaxed_in": "r²SCAN", "before_relaxation": {"source": "a calculated one from the Alexandria database", "space_group": "P2_1/m", "cell": {"a": 6.4, "b": 3.458, "c": 9.818, "beta": 100.54}, "sites": [["Au", "2e", 0.0882, 0.25, 0.1546], ["Au", "2e", 0.293, 0.25, 0.8263], ["Au", "2e", 0.3204, 0.25, 0.517], ["Ga", "2e", 0.9569, 0.25, 0.6189], ["Al", "2e", 0.4795, 0.25, 0.2862], ["Al", "2e", 0.6876, 0.25, 0.9641]]}}, "values": {"formation_energy_eV_per_atom": -0.338, "energy_above_hull_meV_per_atom": 7, "cohesive_energy_eV_per_atom": 3.72, "band_gap_eV": 0.0, "states_at_fermi_level_per_eV_per_atom": 0.23, "unenhanced_sommerfeld_coefficient_mJ_per_K2_per_mol_of_atoms": 0.55, "density_g_per_cm3": 11.48, "volume_Å3_per_atom": 17.22, "magnetic_order": "none", "formation_energy_with_spin_orbit_eV_per_atom": -0.363, "band_gap_with_spin_orbit_eV": 0.0, "states_at_fermi_level_with_spin_orbit_per_eV_per_atom": 0.24, "dimensions_of_bonding": 3, "is_polar": false, "nearest_neighbours_Å": {"Au–Al": 2.57, "Au–Ga": 2.62}, "neighbours": {"Au1": "4 Al (1 at 2.57, 2 at 2.62 and 1 at 2.85 Å), 2 Ga at 2.83 Å and 2 Au at 2.98 Å", "Au2": "5 Al (2 at 2.59, 1 at 2.62 and 2 at 2.66 Å), 1 Ga at 2.64 Å and 3 Au (2 at 2.98 and 1 at 3.07 Å)", "Au3": "3 Al (1 at 2.62 and 2 at 2.72 Å), 3 Ga (2 at 2.62 and 1 at 2.65 Å) and 3 Au (2 at 2.91 and 1 at 3.07 Å)", "Ga": "6 Au at 2.62 to 2.83 Å and 2 Ga at 3.01 Å", "Al1": "6 Au at 2.57 to 2.72 Å and 2 Al at 3.01 Å", "Al2": "6 Au (3 at 2.62, 2 at 2.66 and 1 at 2.85 Å) and 4 Al (2 at 3.01 and 2 at 3.13 Å)"}, "shortest_distances_of_other_pairs_Å": {"Ga–Al": 3.51}, "lowest_mixture_of_other_formulas": [{"formula": "Au7Al4", "space_group": "P2_1/m", "share_of_atoms": 0.367, "formation_energy_eV_per_atom": -0.349, "structure_is_from": "our own calculations"}, {"formula": "AuGa", "space_group": "Pnma", "share_of_atoms": 0.333, "formation_energy_eV_per_atom": -0.219, "structure_is_from": "the Materials Project"}, {"formula": "AuAl2", "space_group": "Fm-3m", "share_of_atoms": 0.3, "formation_energy_eV_per_atom": -0.483, "structure_is_from": "the Materials Project"}], "energy_above_that_mixture_meV_per_atom": 7}, "notes_on_the_results": {"notes": ["The relaxed crystal is itself among the listed phases, one from Alexandria.", "No lower state came from starting with parallel spins."]}, "run_times": {"relaxation_and_ground_state": ["The learned potential PET-MAD, first guess at the structure, which DFT may not use (12 atoms): 11 s on 4 vCPUs (AMD EPYC).", "Our DFT code, r²SCAN single point, 2 runs (12 atoms): 11 s (48 k-points, spin-polarised) and 14 s (168 k-points, light settings) on 4 vCPUs (AMD EPYC).", "Our DFT code, r²SCAN single point, 3 runs (12 atoms): from 7 s to 12 s (both of those: 168 k-points, spin-polarised, light settings) on 16 vCPUs (AMD EPYC), summing to 31 s.", "Our DFT code, r²SCAN relaxation, 2 runs (12 atoms): 16 s (180 k-points, 6 steps) and 16 s (432 k-points, 4 steps) on 16 vCPUs (AMD EPYC).", "Our DFT code, r²SCAN single point with band energies (12 atoms, 216 k-points, bands at 324 k-points): 16 s on 16 vCPUs (AMD EPYC).", "Our DFT code, r²SCAN single point with density of states (12 atoms, 108 k-points, 864-point k-mesh for the density of states): 11 s on 16 vCPUs (AMD EPYC).", "Our DFT code, r²SCAN+SOC single point with density of states (12 atoms, 108 k-points, 864-point k-mesh for the density of states): 47 s on 16 vCPUs (AMD EPYC).", "Together these used 39 vCPU-minutes."]}}